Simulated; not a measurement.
{"title": "A matched pair for the selective deposition of Mo: MoO₂Cl₂, with SiMe₂(NMe₂)₂ as the inhibitor, on Mo(110) and on AlN", "precursor": "MoO₂Cl₂ [dichlorodioxomolybdenum]", "inhibitor": "SiMe₂(NMe₂)₂ [bis(dimethylamino)dimethylsilane]", "co-reactant": "H₂ [hydrogen]", "series": ["Selective deposition: MoO₂Cl₂ [dichlorodioxomolybdenum], after each inhibitor, on two surfaces. The first is bare Mo(110), and the second is AlN(0001), with NH₂ on three in four of the top Al atoms and NH₃ on the rest", "Selective deposition: MoO₂Cl₂ [dichlorodioxomolybdenum], after SiMe₂(NMe₂)₂ [bis(dimethylamino)dimethylsilane], on two surfaces. The first is bare Mo(110), and the second is each member in turn"], "method": "Plane-wave PAW DFT, on periodic slabs. Learned potentials quenched any glass and proposed the poses and paths, and r²SCAN+rVV10 refined the lowest, so it gives the structures, bond lengths and charges. The other functionals' energies are single points on those structures, with hybrids only where the slab has a gap. A lower pose or path may exist, and only a few sorts of first reaction were searched. On a layer those were up to three sorts at what is left of the surface, and one attack on the inhibitor.", "known_errors": "Such calculations failed our test of whether they predict a measured selectivity. A kinetic rule, which we fixed beforehand, turned their energies into a call of growth on one surface, on the other, or with no selectivity. It was right for 22 of 50 published cases (44%), where always saying “no selectivity” is right for 25. Of the 25 selective cases it got 6 and had 3 backwards, and it called 9 of the other 25 selective. Where all the functionals agreed it was right for 19 of 38. On 24 further cases it got 11, as does that same guess. This tests the slabs, the energies and that rule together, and says nothing of any one energy's accuracy. The simpler comparisons of rates that are given here weren't tested themselves, and neither they nor the methods' agreement should be read as a forecast of whether or where a film grows. Each surface is one small, ideal patch, which is taken to stay as it is. A rate is that of the most reactive site that was found, however scarce, so a face with few such sites can seem as reactive as one with many. Steps, grain boundaries, dirt, later reactions, the precursor's decomposition in the gas and the growth of nuclei are left out, so a ratio of first steps' rates isn't a film's selectivity. This method's transition states missed our check against measurements: r²SCAN+rVV10 put 18 of 19, mostly of small molecules on silicon and metals, lower against the gas than experiments do, and was off by 0.38 eV on average (76% of their mean size, or 3.7 decades in a rate at 250 °C), and rev-vdW-DF2 by 0.30 eV (59%). A second check judged r²SCAN+rVV10's mean errors by pass marks that we fixed beforehand. Its measurements are mostly of small molecules, and its desorptions mostly of weakly bound ones, near 200 K. The 55 free-energy barriers to desorption from metals were 22% off, mostly too high, which passes, but is no better than guessing one value for all (rev-vdW-DF2 was 30% off, mostly too low, and misses). Without Au and Ag r²SCAN+rVV10's error is 32%, which would miss. The 31 on bare oxides and graphite were 18% off, which passes (rev-vdW-DF2 was 29% off, and misses). The 20 prefactors of desorption were 1.5 decades off, mostly too high, which only just passes, but is no better than guessing one value for all. The 16 free-energy barriers to a first reaction on metals were 26% off, mostly too low, which misses (rev-vdW-DF2 was 26% off, mostly too low, and misses). The 14 free-energy barriers to a layer's decomposition on metals were 51% off, mostly too high, which misses, and is no better than guessing one value for all (rev-vdW-DF2 was 50% off, and misses). The worst was four times too high, in a perfect layer that left its fragments no free site, and 3 more layers gave no value. The 10 chances that a precursor reacts at a collision were 4.2 decades off, too high in 8, which misses, and is no better than guessing one value for all (rev-vdW-DF2 was 4.0 decades off, too high in 8, and misses). About half of those references are our estimates from the dose that saturates a face, whereas the calculation is for its best site. The 12 chances that H₂ or CH₄ reacts at a collision with a metal were 1.6 decades off, too high in 12, which passes (rev-vdW-DF2 was 1.0 decades off, too high in 10, and passes). The 43 full layers' densities were 27% off, which misses. On metals the outcome was right for 42 of 43 molecules that react on heating, and 18 of 27 that leave whole, which misses. Another 5 of its slowest cases hadn't ended. No rate was checked for a precursor of Mo, Ru or Hf, on a native oxide, or for any precursor on a layer.", "definitions": "Energies are electronic ones, in eV, with no zero-point term. A binding energy, a top and a reaction energy count from the surface and the molecule apart, and are negative where they lie lower. A reaction's top is its highest saddle, or what stands in for one, and its products may lie higher still. Its barrier is that top above the whole molecule's bound state, as it's given. No barrier was searched between that state and the gas or a path's start, so the desorption barrier is taken as the binding's size. A reaction's values are those of the site where its path was followed, and its product may lie lower at another. A table of the fastest reaction's rates takes each method's own fastest at each temperature. Where an earlier saddle is given, though, it does lie between the gas and the bound state, and the top is the highest after it. But on a layer each reaction's way in from the gas was followed too, and gives the top where it's the harder step. A layer's loss counts from the intact layer, with any co-reactant apart. It's that of one of the better-held molecules, so a weaker one may go sooner, and the last ones later. A method that has no value for it is given r²SCAN+rVV10's in the fates. Those and the uptakes are a freshly dosed layer's, before any co-reactant. A star marks what is bound to the surface, and ·H a molecule or ligand that has taken up a hydrogen.", "rates": {"about": "Rates are by transition-state theory, from each named method's energies on r²SCAN+rVV10's structures, with a value for each temperature. The spread is the range of the methods' logarithms. rev-vdW-DF2 and optB88-vdW are close kin, so their agreement shows little. Gases are ideal, with their translation, rigid rotation, symmetry number and spin. Calculated vibrations are r²SCAN+rVV10's harmonic ones, of the whole molecule and of the surface's light atoms that it engages. A small imaginary one counts as real, and any under 50 cm⁻¹ is raised to that. Vibrations from the clean face are r²SCAN+rVV10's harmonic ones for the same sort of state without the inhibitor, so they leave out any entropy that crowding takes. Estimated vibrations come from a rule of ours, which turns a gas's rigid motions into soft vibrations and is fitted to calculated ones, so their prefactors are only typical ones. On 919 calculated states, most of them outside that fit, it misses the free energy's thermal part by 12% on average (about 13-fold in a rate at 280 °C), and by far more with bulky ligands, so it's shifted to match a like calculated state where there is one. Every site is taken to cover 0.2 nm², to match the calculated one, to ignore its neighbours and to trap each molecule that strikes it while it's empty. Desorption follows from that by detailed balance. Where an earlier saddle lies between the gas and the bound molecule, desorption has to cross that too. “At once” marks a constant over kT/h, about 10¹³ s⁻¹, where this theory fails and no spread is given. A reaction's rate is how fast an unreacted site is converted for good, if that were its only reaction. A product can fall back until its by-product leaves, or until a further step uses it up, which is assumed to take a second. Only the time that a site spends unreacted is counted, so a rate can exceed that step's. A reaction with no barrier, whose product lies below the bound molecule, is taken straight from the gas, with no wait as that molecule, so its rate is an upper limit. A layer's group that leaves as a molecule counts as lost only once it's in the gas. An H atom that splits off an arriving molecule on a metal is assumed not to return. The rate includes the wait for a molecule, so it can't exceed the collisions, and methods that all reach that limit may still differ on the barrier. Tunnelling, other conformers and a weakly bound molecule's free gliding are left out, so the spread isn't the whole error. These are single steps on an ideal face, and not rates of growth.", "celsius": [250, 400, 550], "pressures_Pa": {"precursor": 10, "inhibitor": 100, "co-reactant": 100}}, "surfaces": {"Mo(110)": {"is": "bare Mo(110)", "work_function_eV": {"r²SCAN+rVV10": 4.74}}, "AlN": {"is": "AlN(0001), with NH₂ on three in four of the top Al atoms and NH₃ on the rest", "note": "The slab is undoped, so the field of the crystal's spontaneous polarisation isn't screened by carriers. Its lowest empty level lies at its back, which narrows its gap and can take an adsorbate's electron.", "slab's_band_edges_from_the_vacuum_eV": {"r²SCAN+rVV10": {"highest_filled": -5.23, "lowest_empty": -2.35}, "HSE06-D3(BJ)": {"highest_filled": -5.87, "lowest_empty": -2.41}}}}, "precursor_on_the_clean_surfaces": {"Mo(110)": {"cell": "1.12 nm², 64 atoms before the gas, 3×3 k-points and 540 eV", "doubts": ["Some of these results are doubtful; see the notes after them."], "whole_molecule": {"held_by": "4 bonds between its Mo and the face's Mo, 4 bonds between its O and the face's Mo and 5 bonds between its Cl and the face's Mo", "shortest_distances_Å": {"its Mo to the face's Mo": 2.39, "its O to the face's Mo": 1.91, "its Cl to the face's Mo": 2.51}, "its_most_stretched_bond": "Mo–Cl, by 27%", "bader_charge_of_the_bound_molecule_e": -2.42, "binding_energy_eV": {"r²SCAN+rVV10": -5.06, "rev-vdW-DF2": -4.54, "optB88-vdW": -4.52, "spread": "0.54 eV (11%)"}, "vibrations": "calculated", "desorption": {"log10_prefactor_per_second_at_400_C": 17.6, "log10_rate_constant_per_second": {"r²SCAN+rVV10": [-30.1, -19.5, -12.7], "rev-vdW-DF2": [-25.1, -15.5, -9.5], "optB88-vdW": [-24.9, -15.4, -9.4], "spread": [5.2, 4.1, 3.3]}}}, "fastest_reaction_by_r²SCAN+rVV10_at_400_C": {"equation": "MoO₂Cl₂ → MoO₂Cl* + Cl*", "doubts": ["Some of these results are doubtful; see the notes after them."], "sort": "scission of its Mo–Cl bond", "bader_charge_of_the_gas's_atoms_at_its_end_e": -2.71, "reaction_energy_eV": {"r²SCAN+rVV10": -5.98, "rev-vdW-DF2": -5.35, "optB88-vdW": -5.3, "spread": "0.68 eV (11%)"}, "vibrations": "calculated", "notes_on_the_results": {"doubts": ["No barrier was found on the path to its product, so its rate is an upper limit.", "Its reaction energy is that of a lower form of the product, to which no way was calculated."]}}, "other_reactions": [{"equation": "MoO₂Cl₂ → MoOCl* + O* + Cl*, in which further bonds part too", "doubts": ["Some of these results are doubtful; see the notes after them."], "r²SCAN+rVV10": {"reaction_energy_eV": -6.15}, "notes_on_the_results": {"doubts": ["Another proposed path, which might be lower, came to nothing in DFT.", "One of its bonds parts where no saddle was located, so its saddle is that of another stage.", "Bonds other than its own changed too, and the energies include that."]}}], "notes_on_the_results": {"doubts": ["The bound molecule has a bond far longer than in the gas (Mo–Cl, by 27%), so it's only loosely called whole.", "The single point of the bound molecule has a force of 0.18 eV/Å, where the run that made its structure had 0.02. That run had no spin, and the single point has moments."]}}, "AlN": {"cell": "1.00 nm², 144 atoms before the gas, 1×1 k-points and 540 eV", "doubts": ["Some of these results are doubtful; see the notes after them."], "whole_molecule": {"held_by": "1 bond between its Mo and the face's N, 3 hydrogen bonds between its O and the face's H and 3 hydrogen bonds between its Cl and the face's H", "shortest_distances_Å": {"its Mo to the face's N": 1.78, "its O to the face's H": 1.53, "its Cl to the face's H": 2.18}, "its_most_stretched_bond": "Mo–Cl, by 15%", "bader_charge_of_the_bound_molecule_e": -0.87, "binding_energy_eV": {"r²SCAN+rVV10": -0.87, "rev-vdW-DF2": -0.64, "optB88-vdW": -0.75, "HSE06-D3(BJ)": -1.11, "ωB97M-V": -0.66, "spread": "0.47 eV (54%)"}, "vibrations": "calculated and estimated", "desorption": {"log10_prefactor_per_second_at_400_C": 13.4, "log10_rate_constant_per_second": {"r²SCAN+rVV10": [9.6, 10.4, 11.0], "rev-vdW-DF2": [9.9, 10.7, 11.2], "optB88-vdW": [9.8, 10.6, 11.1], "HSE06-D3(BJ)": [8.7, 9.8, 10.5], "ωB97M-V": [8.6, 9.7, 10.3], "spread": [1.3, 1.0, 0.9]}}}, "fastest_reaction_by_r²SCAN+rVV10_at_400_C": {"equation": "N–H* + MoO₂Cl₂ → N–MoO₂Cl* + HCl", "doubts": ["Some of these results are doubtful; see the notes after them."], "sort": "exchange of its Cl with the face's N–H", "lengths_at_its_top_Å": {"N–H, parting": 1.03, "Mo–Cl, parting": 2.46, "Mo–N, forming": 2.08}, "reaction_energy_with_the_by_product_in_the_gas_eV": {"r²SCAN+rVV10": -0.24, "rev-vdW-DF2": -0.18, "optB88-vdW": -0.26, "HSE06-D3(BJ)": -0.52, "ωB97M-V": -0.23, "spread": "0.34 eV (142%)"}, "the_same_with_the_product_settled_to_a_lower_form_which_the_rates_do_not_use_eV": {"r²SCAN+rVV10": -0.38, "rev-vdW-DF2": -0.3, "optB88-vdW": -0.39, "HSE06-D3(BJ)": -0.65, "ωB97M-V": -0.42, "spread": "0.35 eV (92%)"}, "desorption_barrier_of_the_by_product_eV": {"r²SCAN+rVV10": 0.94, "rev-vdW-DF2": 0.84, "optB88-vdW": 0.87, "HSE06-D3(BJ)": 1.0, "ωB97M-V": 0.77, "spread": "0.23 eV (24%)"}, "vibrations": "calculated", "log10_prefactor_per_second_at_400_C": 13.4, "notes_on_the_results": {"doubts": ["Its saddle is very loose, or another motion's.", "At its path's end the HCl has given its proton to another atom, so its desorption energy includes its forming again.", "A path with a saddle 0.17 eV lower was passed over, for its poorer product or its other stages."]}}, "other_reactions": [{"equation": "N–H* + MoO₂Cl₂ → N–MoOCl₂(OH)*", "doubts": ["Some of these results are doubtful; see the notes after them."], "r²SCAN+rVV10": {"earlier_saddle_on_the_way_to_the_bound_molecule_eV": -0.45, "reaction_energy_eV": -1.07}, "notes_on_the_results": {"doubts": ["At 400 °C its product mostly falls back.", "The bound molecule, or a like form of it, lies on its path, past a saddle at -0.45 eV in r²SCAN+rVV10. That saddle counts in the rate from the gas and in desorption, though another way in might be lower. The top that is given is the highest after it, and its vibrations are estimated.", "Its reaction energy is that of a lower form of the product, to which no way was calculated."]}}], "notes_on_the_results": {"doubts": ["2 of the face's protons moved to, or well towards, another atom under the bound molecule. The binding includes that, and no barrier to it was searched for."]}}}, "inhibitor_on_the_clean_surfaces": {"Mo(110)": {"cell": "1.12 nm², 64 atoms before the gas, 3×3 k-points and 510 eV", "doubts": ["Some of these results are doubtful; see the notes after them."], "whole_molecule": {"held_by": "2 bonds between its N and the face's Mo, 2 bonds between its Si and the face's Mo and 2 bonds between its C and the face's Mo", "shortest_distances_Å": {"its N to the face's Mo": 2.25, "its Si to the face's Mo": 2.76, "its C to the face's Mo": 2.63}, "its_most_stretched_bond": "Si–N, by 16%", "bader_charge_of_the_bound_molecule_e": -0.75, "binding_energy_eV": {"r²SCAN+rVV10": -1.84, "rev-vdW-DF2": -1.55, "optB88-vdW": -1.46, "spread": "0.38 eV (21%)"}, "vibrations": "calculated", "desorption": {"log10_prefactor_per_second_at_400_C": 21.1, "log10_rate_constant_per_second": {"r²SCAN+rVV10": [3.5, 7.4, 9.9], "rev-vdW-DF2": [6.2, 9.6, 11.7], "optB88-vdW": [7.1, 10.3, 12.2], "spread": [3.6, 2.9, 2.3]}}}, "fastest_reaction_by_r²SCAN+rVV10_at_400_C": {"equation": "SiMe₂(NMe₂)₂ → C₆H₁₇N₂Si* + H*, by C–H scission", "doubts": ["Some of these results are doubtful; see the notes after them."], "sort": "scission of one of its C–H bonds", "lengths_at_its_top_Å": {"C–H, parting": 1.44}, "bader_charge_of_the_gas's_atoms_at_its_end_e": -1.15, "reaction_energy_eV": {"r²SCAN+rVV10": -2.79, "rev-vdW-DF2": -2.43, "optB88-vdW": -2.37, "spread": "0.42 eV (15%)"}, "vibrations": "calculated and estimated", "log10_prefactor_per_second_at_400_C": 13.3, "notes_on_the_results": {"doubts": ["Its reaction energy is that of a lower form of the product, to which no way was calculated."]}}, "other_reactions": [{"equation": "SiMe₂(NMe₂)₂ → SiMe₂(NMe₂)* + NMe₂*", "doubts": ["Some of these results are doubtful; see the notes after them."], "r²SCAN+rVV10": {"reaction_energy_eV": -2.49}, "notes_on_the_results": {"doubts": ["At 400 °C its product mostly falls back.", "On its path the molecule comes near its periodic image, so the values include that contact."]}}], "notes_on_the_results": {"doubts": ["The bound molecule comes within 3.0 Å of its periodic image, so its energy includes that contact."]}}, "AlN": {"cell": "1.00 nm², 144 atoms before the gas, 1×1 k-points and 510 eV", "whole_molecule": {"held_by": "no bond or hydrogen bond, going by distances", "shortest_distances_Å": {"its H to the face's H": 2.11}, "bader_charge_of_the_bound_molecule_e": 0.0, "binding_energy_eV": {"r²SCAN+rVV10": -0.61, "rev-vdW-DF2": -0.52, "optB88-vdW": -0.76, "HSE06-D3(BJ)": -0.6, "ωB97M-V": -0.68, "spread": "0.24 eV (39%)"}, "vibrations": "calculated", "desorption": {"log10_rate_constant_per_second": {"r²SCAN+rVV10": [12.9, "at once", "at once"], "rev-vdW-DF2": ["at once", "at once", "at once"], "optB88-vdW": [11.4, 12.8, "at once"], "HSE06-D3(BJ)": [13.0, "at once", "at once"], "ωB97M-V": [12.2, "at once", "at once"]}}}, "fastest_reaction_by_r²SCAN+rVV10_at_400_C": {"equation": "N–H* + SiMe₂(NMe₂)₂ → N–SiMe₂(NMe₂)* + HNMe₂", "sort": "exchange of its NMe₂ with the face's N–H", "lengths_at_its_top_Å": {"N–H, parting": 1.69, "H–N, forming": 1.07, "Si–N, forming": 2.26}, "reaction_energy_with_the_by_product_in_the_gas_eV": {"r²SCAN+rVV10": 0.1, "rev-vdW-DF2": 0.2, "optB88-vdW": 0.06, "HSE06-D3(BJ)": 0.03, "ωB97M-V": 0.02, "spread": "0.18 eV (180%)"}, "desorption_barrier_of_the_by_product_eV": {"r²SCAN+rVV10": 0.4, "rev-vdW-DF2": 0.35, "optB88-vdW": 0.5, "HSE06-D3(BJ)": 0.37, "ωB97M-V": 0.42, "spread": "0.15 eV (38%)"}, "vibrations": "calculated", "log10_prefactor_per_second_at_400_C": 8.8}}}, "inhibitor_layers": {"Mo(110)": {"form": "a layer of SiC₆H₁₇N₂ from SiMe₂(NMe₂)₂, held by C–Mo and N–Mo bonds (SiMe₂(NMe₂)₂ → SiC₆H₁₇N₂* + ½ H₂)", "doubts": ["Some of these results are doubtful; see the notes after them."], "molecules_in_the_cell": 3, "molecules_per_nm2": 2.0, "height_Å": 5.6, "bonds_to_the_face": {"C–Mo": {"for_each_molecule": 2.3, "mean_Å": 2.39}, "N–Mo": {"for_each_molecule": 1.7, "mean_Å": 2.5}}, "share_of_the_face_hidden_from_above": 0.94, "widest_opening_from_above_Å": 1.3, "widest_opening_with_one_missing_Å": 5.2, "energy_of_adding_the_first_eV": {"r²SCAN+rVV10": -2.08, "rev-vdW-DF2": -1.85, "optB88-vdW": -1.8, "spread": "0.28 eV (13%)"}, "loss_by_heat": {"equation": "C₆H₁₇N₂Si* → CH₂* + C₅H₁₅N₂Si*", "doubts": ["Only the scission of one of each molecule's Si–C bonds was searched. Its other bonds may part far sooner.", "Some of these results are doubtful; see the notes after them."], "reaction_energy_eV": {"r²SCAN+rVV10": -0.36, "rev-vdW-DF2": -0.3, "optB88-vdW": -0.18, "spread": "0.18 eV (50%)"}, "vibrations": "calculated and estimated", "log10_rate_of_crossing_its_top_per_molecule_per_second": {"r²SCAN+rVV10": [10.7, 11.2, 11.5], "rev-vdW-DF2": [11.1, 11.5, 11.7], "optB88-vdW": [10.3, 10.9, 11.2], "spread": [0.8, 0.6, 0.5]}, "notes_on_the_results": {"doubts": ["By r²SCAN+rVV10 at 400 °C its product mostly falls back, so its rate of crossing is an upper limit on its decomposing by this path.", "In C₆H₁₇N₂Si* → CH₂* + C₅H₁₅N₂Si* nothing was followed to the gas. Its products lie where the path ended, which may be far above their lowest places. So the molecule may decompose nearly as fast as it crosses that top."]}}, "notes_on_the_results": {"doubts": ["The program warned of the cell with 4 molecules (density in vacuum)."]}}, "AlN": {"no_layer": "No layer was built, since by r²SCAN+rVV10 the whole molecule leaves within a second even at 100 °C, and no reaction that was found would leave a lasting product within an hour at 1 kPa and up to 400 °C."}}, "precursor_on_a_full_layer": {"Mo(110)": {"note": "These take the layer as given, though r²SCAN+rVV10 doesn't show it to stay at 250 or 400 or 550 °C.", "cell": "1.54 nm², with 166 atoms in the slab and its layer, 2×2 k-points and a cutoff of 540 eV", "doubts": ["Some of these results are doubtful; see the notes after them."], "not_searched": ["No further reaction was searched, since in the learned potential the precursor reacts freely with the face itself."], "whole_molecule": {"held_by": "the charge that it has traded with the surface, with no bond or hydrogen bond, going by distances", "shortest_distances_Å": {"its Mo to an inhibitor's H": 2.86}, "height_of_its_Mo_above_the_undisturbed_layer's_highest_heavy_atom_Å": 0.4, "bader_charge_of_the_bound_molecule_e": -0.83, "binding_energy_eV": {"r²SCAN+rVV10": -1.45, "rev-vdW-DF2": -1.16, "optB88-vdW": -1.39, "spread": "0.29 eV (20%)"}, "vibrations": "estimated", "desorption": {"log10_prefactor_per_second_at_400_C": 16.4, "log10_rate_constant_per_second": {"r²SCAN+rVV10": [3.8, 6.7, 8.4], "rev-vdW-DF2": [6.6, 8.8, 10.2], "optB88-vdW": [4.4, 7.1, 8.8], "spread": [2.8, 2.1, 1.8]}}}, "notes_on_the_results": {"doubts": ["The bound precursor is partly or wholly an ion, with no bond to the face or the layer. Such ions repel, so this binding holds only for about one to a cell, and doesn't show that they would fill the sites. No hybrid checked that transfer of charge, which semilocal functionals tend to overstate."]}}}, "precursor_on_a_layer_with_one_molecule_missing": {"Mo(110)": {"note": "These take the layer as given, though r²SCAN+rVV10 doesn't show it to stay at 250 or 400 or 550 °C.", "cell": "1.54 nm², with 140 atoms in the slab and its layer, 2×2 k-points and a cutoff of 540 eV", "not_searched": ["No further reaction was searched, since in the learned potential the precursor reacts freely with the face itself."], "whole_molecule": "No adsorbed state in which it stays whole is given.", "fastest_reaction_by_r²SCAN+rVV10_at_400_C": {"equation": "MoO₂Cl₂ → MoO₂Cl* + Cl*", "doubts": ["Some of these results are doubtful; see the notes after them."], "sort": "scission of its Mo–Cl bond", "reaction_energy_eV": {"r²SCAN+rVV10": -5.49, "rev-vdW-DF2": -4.95, "optB88-vdW": -5.02, "spread": "0.54 eV (10%)"}, "vibrations": "from the clean face", "notes_on_the_results": {"doubts": ["No barrier was found on the path to its product, so its rate is an upper limit.", "That nothing hinders its way from the gas is the learned potential's finding alone."]}}, "other_reactions": [{"equation": "MoO₂Cl₂ → its products* (Mo–Cl parted)", "doubts": ["Some of these results are doubtful; see the notes after them."], "r²SCAN+rVV10": {"reaction_energy_eV": -5.82}, "notes_on_the_results": {"doubts": ["No barrier was found.", "That nothing hinders its way from the gas is the learned potential's finding alone."]}}], "notes_on_the_results": {"doubts": ["No sound bound state of the whole precursor was found, but a pose reacted as DFT relaxed it."]}}}, "comparison": {"about": "These are calculated steps on ideal slabs, and no forecast of whether or where a film grows, even where the methods agree. A rule that we built on such steps called 22 of 50 published cases of selective deposition rightly (44%), where always saying “no selectivity” gets 25. What follows comes from the same states as the rates above. The precursor's uptake is how often an empty site gains it for at least a second. Where the bound molecule stays that long, every collision is assumed to count, less any that a calculated saddle before that state turns back. Otherwise it's the collisions times the chance of its likeliest reaction that leaves its central atom there. It has a range where a product can fall back or carry that atom off, or where the whole molecule, if it ignored its neighbours, would fill most sites but leaves within a second, as the further step that uses that state up takes a second or no time. Where r²SCAN+rVV10 has a by-product leave within that second, its calculated exit is the further step, and gives no range. By our own criterion the inhibitor stays where a lone molecule takes the layer's form within 100 s at 100 Pa, and then can't return to the gas within a second. A form that loses an H to a metal, or an acidic one to a bare metallic nitride's N or a metal's adsorbed O (whose hop to the metal is assumed), stays instead unless it's over 0.2 eV uphill in free energy, with that H adsorbed or gone as H₂ at 0.1 Pa, and always where we lack the H's energy. The layer is then taken to be complete, unless heat removes one of its molecules, or takes one over the top of a scission on a metal (other than a β hydrogen's), within a second, which may only thin it, and the precursor then has no rate. Nor has it where a form that wouldn't last crosses such a top, or loses one of two fragments other than H, sooner than it returns to the gas. Otherwise, where no form stays the surface is taken to be clean, though a few molecules may still break there, and where only another form does, whose layer wasn't calculated, the precursor has no rate. A layer is full by our own cut-off on what a further molecule gains, and a missing molecule's site is as it was before the inhibitor came. Further bonds, cross-links and reactions of a molecule's leftover ligands are left out, and only a few sorts of loss were searched. A form that has given off a by-product is assumed not to return, though on a hydroxylated oxide it might, by taking a neighbouring OH's proton.", "the_inhibitor's_fate": {"Mo(110)": {"note": "These leave out a possible way of decomposing, which wasn't searched.", "r²SCAN+rVV10": ["thins or decomposes", "thins or decomposes", "thins or decomposes"], "rev-vdW-DF2": ["thins or decomposes", "thins or decomposes", "thins or decomposes"], "optB88-vdW": ["thins or decomposes", "thins or decomposes", "thins or decomposes"]}, "AlN": {"r²SCAN+rVV10": ["reacts too slowly to stay", "reacts too slowly to stay", "reacts too slowly to stay"], "rev-vdW-DF2": ["reacts too slowly to stay", "reacts too slowly to stay", "reacts too slowly to stay"], "optB88-vdW": ["reacts too slowly to stay", "reacts too slowly to stay", "reacts too slowly to stay"], "HSE06-D3(BJ)": ["reacts too slowly to stay", "reacts too slowly to stay", "reacts too slowly to stay"], "ωB97M-V": ["reacts too slowly to stay", "reacts too slowly to stay", "reacts too slowly to stay"]}}, "log10_of_the_precursor's_uptake_on_Mo(110)_over_that_on_AlN": {"without the inhibitor": {"r²SCAN+rVV10": ["2.1 to 5.4", "2.9 to 5.5", "3.4 to 5.5"], "rev-vdW-DF2": ["3.9 to 7.1", "4.4 to 6.8", "4.6 to 6.6"], "optB88-vdW": ["3.0 to 6.0", "3.7 to 5.9", "4.0 to 5.9"], "spread": [1.8, 1.5, 1.2]}}, "at_400_C": {"the inhibitor": "By r²SCAN+rVV10, on Mo(110) the inhibitor thins or decomposes, and on AlN it reacts too slowly to stay. On Mo(110) heat breaks up a better-held molecule of the layer in very roughly 10^-11 s (C₆H₁₇N₂Si* → CH₂* + C₅H₁₅N₂Si*, -0.4 eV), though its fragments may rejoin. What that leaves can differ from the calculated gap.", "without the inhibitor": "By r²SCAN+rVV10, on Mo(110) the precursor binds by 5.1 eV and stays, and is assumed to be taken up at every collision, which is an upper limit, as any barrier on its way in is left out. On Mo(110) its bound state already has a bond far longer than in the gas, and so is partly reacted. On AlN the precursor is taken up by reacting (N–H* + MoO₂Cl₂ → N–MoO₂Cl* + HCl), at about 10^-1 s⁻¹, or at about 10^1 s⁻¹ if the product of another path (N–H* + MoO₂Cl₂ → N–MoOCl₂(OH)*), which can fall back, is used up at once. On AlN part of that reaction's way has no calculated top, so the rate may be too high. On AlN that reaction may have an easier way than the one that is given, so the rate may be too low. Its calculated uptake is at least tenfold faster on Mo(110) by all 3 methods."}}, "run_times": {"about": "Measured hours of all the calculations that this pair draws on, most of which other records share. A card is a GPU.", "programs": ["dft", "dft", "PET-MAD-S 1.6.0", "simple-dftd3 1.7"], "r²SCAN+rVV10": {"core_hours": 1032.32, "card_hours": 1.56}, "rev-vdW-DF2": {"core_hours": 100.79}, "optB88-vdW": {"core_hours": 90.48}, "HSE06-D3(BJ)": {"core_hours": 2.02, "card_hours": 0.09}, "ωB97M-V": {"core_hours": 7.94, "card_hours": 0.15}, "searches, and other runs": {"core_hours": 376.37, "card_hours": 0.16}}}